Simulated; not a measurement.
{"formula": "RaLa2FeS5", "space_group": "I4/mcm", "property": "band gap", "method": {"name": "HSE06, without phonons or spin–orbit coupling, but for the values that name the coupling", "program": "dft", "known_error": "In our tests on 44 magnetic insulators of 3d metals, HSE06 missed the measured gap, mostly an edge of absorption, by 0.7 eV on average, and was usually too wide."}, "notes": ["Whether the gap is direct is judged in the zone of the magnetic cell, which is twice as large as the crystal's primitive cell and folds its bands.", "HSE06 can open a false gap in a magnetic chalcogenide, pnictide or intermetallic compound of V, Cr, Fe, Co or Ni that is really a metal, or make a real gap far too wide: in one of our tests three times the measured one.", "That is with the moments along c, and is only an estimate, since a magnet's band edges may be other states in the two methods.", "The remaining notes are on the crystal's structure and ground state.", "Nearly all the compounds of Ra from which the hull is built are copies of like elements' compounds, so a missing competing phase is likelier than usual.", "r²SCAN can choose the wrong magnetic order, or give one to a crystal that really has none."], "caution": "The crystal's structure or ground state is in some doubt; see the notes after the results.", "structure": {"cell": {"a": 8.058, "c": 13.627}, "sites": [["Ra", "4a", 0, 0, 0.25], ["La", "8h", 0.1635, 0.6635, 0], ["Fe", "4b", 0, 0.5, 0.25], ["S", "4c", 0, 0, 0], ["S", "16l", 0.1465, 0.6465, 0.364]], "relaxed_in": "r²SCAN", "starting_structure": "a guess, made by putting other elements into another crystal's structure, with its cell estimated from like compounds, by learned potentials and a fit to DFT's volumes"}, "values": {"band_gap_eV": 1.44, "gap_type": "indirect", "least_direct_gap_eV": 1.58, "band_gap_with_spin_orbit_eV": 1.44}, "ground_state": {"method": "r²SCAN", "program": "dft", "energy_above_hull_meV_per_atom": 0, "band_gap_eV": 0.21, "band_gap_with_spin_orbit_eV": 0.21, "magnetic_order": "antiferromagnetic"}, "notes_on_the_results": {"notes": ["Spin–orbit coupling doesn't change the gap in r²SCAN on this structure, and so is taken not to change HSE06's.", "The coupling changes the ground state's gap by at most a third, and on average narrows its direct gaps by under a third of the least one, so the bands are taken not to be inverted by it.", "The remaining notes are on the crystal's structure and ground state.", "The ground state's band edges weren't searched for again with spin–orbit coupling, so its gap with that may be too wide.", "Calculated moments can open a gap as narrow as this crystal's in one that is really a metal, as r²SCAN's do in TaSe₂, though a real gap may also be wider."]}, "run_times": {"this_property": ["HSE06 single point with band energies (36 atoms, 4 k-points, bands at 3 k-points, spin-polarised): 89 s on 32 vCPUs (Intel Xeon)."]}}